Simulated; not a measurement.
{"layers_of": "CHC", "formula": "C2H", "series": "Only the coverage changes.", "face": "HfN(100)", "about": "Part of a network of reactions for the thermal atomic layer deposition of HfN on itself. The slab was cut from the crystal at rev-vdW-DF2's lattice (a = 4.529 Å), and is 6.9 Å thick, with its lowest 50% of atoms held and Hf and N outermost. In rev-vdW-DF2 it had the lowest surface energy of 6 endings with the film's own formula, of 6 low-index faces that aren't polar, each in its smallest cell. In rev-vdW-DF2's tests of this slab with Cl, CO and an adatom, a finer k-mesh than the energies' moved an energy of adsorption by up to 0.02 eV (1.1%), a wider cell (where the site was the same) by 0.01 eV (0.6%), and more held layers by 0.07 eV (3.0%), where the percentages are of those energies' mean size. Its low work function can bring the program's warning of density in the vacuum, but 7.5 Å more vacuum moved the energies of NH₃, NH₂ and Br by at most 0.001 eV (0.1% of their binding). Vibrations are taken on a rigid slab, so by the reduced mass the stretch of a bond to one of its N, other than H's, can be a quarter or more too low.", "method": "Plane-wave PAW DFT in our DFT code. rev-vdW-DF2 made the structures and vibrations, from starts that learned potentials proposed, and r²SCAN+rVV10, optB88-vdW and RPBE are single points on those structures. optB88-vdW is close kin to rev-vdW-DF2, so their agreement shows little. RPBE has no dispersion, so it binds large fragments too weakly, to the slab and to each other. A star marks what is adsorbed. Energies are electronic, with no zero-point energy unless they say so. PET-MAD ran with D3 dispersion. The slab is Hf40N40, with its lowest 40 atoms held, in a cell of 1.03 nm² by 25 Å, with a dipole correction. Its k-mesh is 2×2 shifted for structures and 3×3 for energies, which are extrapolated from a Gaussian smearing of 0.2 eV. Each energy had a search for lower electronic states. rev-vdW-DF2's also tested for a magnet, and the other methods have spin only where it found one. Each layer is the lowest that was found with every copy whole and touching the slab, and with no atom of the slab over about 1.8 Å from its site. It has to repeat with the cell, so an order that doesn't fit is missed. Copies may not come within bonding distance, of about 1.25 single bonds, except by metal, Si or B atoms, or as bare P. Nothing here tests a layer against breaking up, or against a compound of the film.", "known_errors": ["Against 9 binding energies of H, O and small molecules on Ru, Rh and Ir, derived from measurements, the mean absolute error was 0.33 eV (29% of the mean size) in rev-vdW-DF2, 0.49 (43%) in r²SCAN+rVV10, 0.33 (29%) in optB88-vdW and 0.29 (25%) in RPBE. In rev-vdW-DF2, all of them were too strong. RPBE's error is mostly that of NH₃ and two alkanes, which it binds too weakly or not at all. In rev-vdW-DF2, 7 differences between them of over 0.2 eV (0.61 on average) were 25% off, and 100% had the right sign. So rev-vdW-DF2 missed our pass mark (0.2 eV and 25%, with differences under 50% off and 85% right in sign). Trends between faces are barely tested. No measured case had a halogen, a precursor or a large ligand, or was on Mo or a compound.", "Against the 7 densest layers seen in vacuum on Ru and Rh, the mean absolute error was 0.10 of a layer (17% of the mean size) in rev-vdW-DF2, 0.14 (23%) in r²SCAN+rVV10, 0.10 (17%) in optB88-vdW and 0.08 (14%) in RPBE. Ours end where one more molecule binds by under 30 kT, partly at assumed temperatures, and Cl's and Br's were 56% and 31% too dense in rev-vdW-DF2, though slow sticking may limit the measured ones. Against 2 measured falls of binding with coverage on Ru, the mean absolute error was 0.18 eV (41% of the mean size) in rev-vdW-DF2, 0.15 (34%) in r²SCAN+rVV10, 0.18 (40%) in optB88-vdW and 0.07 (16%) in RPBE. So rev-vdW-DF2 met our pass mark (20% in the layers, and 0.2 eV and 50% in the falls). No measured case was of a large ligand, or on Mo or a compound.", "For 42 random fragments and faces, a search twice as long from another seed differed by 0.010 eV a copy on average over 216 counts (4% of their mean change with coverage), and 0.24 at worst, where no atom of the slab had moved by over 0.8 Å. Where one had, it was 0.037 eV a copy on average over 69 counts (11% of their mean change with coverage), and 0.23 at worst.", "In 54 random cases with no spin in the narrower cells, VASP's r²SCAN+rVV10 gave the changes in a copy's mean energy with coverage within 0.011 eV of this program's on average (2.4% of their mean size), and 0.05 eV at worst."], "search": "At each count the learned potential PET-MAD began 80 to 128 relaxations, of ordered and random arrangements and of changes to the lowest. Another learned potential also ranked the lowest, with short anneals. DFT relaxed up to 4 of each count, and a lower one may exist.", "reaction": "2 CH4(g) → CHC* + 3.5 H2(g)", "how_to_read": "A further copy's energy is the mean for those added since the row before. Structures have z from the clean slab's highest atom. Distances between copies leave out H. Only the last listed copy vibrates, with everything else still, and it needn't be a typical one.", "clean_face_in_rev-vdW-DF2": {"sides_Å": [[10.13, 0.0], [0.0, 10.13]], "repeats_of_its_smallest_cell": 10, "work_function_eV": 2.87, "highest_atoms_Å": "Hf 6.09 7.09 -2.32; Hf 7.10 4.05 -2.32; Hf 8.11 1.01 -2.32; Hf 3.05 6.08 -2.32; Hf 4.06 3.04 -2.32; Hf 5.07 0.00 -2.32; Hf 0.01 5.06 -2.32; Hf 1.02 2.03 -2.32; Hf 2.03 9.12 -2.32; Hf 9.12 8.10 -2.32; N 7.10 9.12 -2.30; N 8.11 6.08 -2.30; N 9.13 3.04 -2.30; N 4.06 8.10 -2.30; N 5.07 5.06 -2.30; N 6.09 2.03 -2.30; N 1.02 7.09 -2.30; N 2.03 4.05 -2.30; N 3.05 1.01 -2.30; N 0.01 0.00 -2.30; Hf 7.10 9.11 -0.14; Hf 8.11 6.08 -0.14; Hf 9.12 3.04 -0.14; Hf 4.06 8.10 -0.14; Hf 5.07 5.06 -0.14; Hf 6.09 2.02 -0.14; Hf 1.02 7.09 -0.14; Hf 2.03 4.05 -0.14; Hf 3.05 1.01 -0.14; Hf 0.01 0.00 -0.14; N 6.09 7.09 0.00; N 7.10 4.05 0.00; N 8.11 1.01 0.00; N 3.05 6.08 0.00; N 4.06 3.04 0.00; N 5.07 0.00 0.00; N 0.01 5.06 0.00; N 1.02 2.02 0.00; N 2.04 9.11 0.00; N 9.13 8.10 0.00"}, "layers": [{"copies": 1, "per_nm²": 1.0, "each_further_copy_eV": {"rev-vdW-DF2": 3.11, "r²SCAN+rVV10": 3.15, "optB88-vdW": 2.9, "RPBE": 3.54, "range": "0.64 eV, 20% of their mean size (0.25 eV without RPBE)", "signs": "agree"}, "in_rev-vdW-DF2": {"copies_by_their_bonds": {"C to 1 Hf; C to 2 Hf": 1}, "bonds_to_the_slab_Å": {"C–Hf": "2.23 to 2.47"}, "mean_bader_charge_e": -1.06, "work_function_eV": 3.3, "largest_move_of_a_slab_atom_Å": 0.31, "the_last_copy's_wavenumbers_cm-1": "140 246 314 362 474 612 743 1619 3107", "structure_Å": "C 1.46 5.79 1.90; C 1.83 4.67 2.41; H 1.98 4.21 3.39"}}, {"copies": 3, "per_nm²": 2.9, "each_further_copy_eV": {"rev-vdW-DF2": 3.19, "r²SCAN+rVV10": 3.32, "optB88-vdW": 2.98, "RPBE": 3.7, "range": "0.72 eV, 22% of their mean size (0.34 eV without RPBE)", "signs": "agree"}, "mean_of_all_copies_eV": {"rev-vdW-DF2": 3.16, "r²SCAN+rVV10": 3.27, "optB88-vdW": 2.95, "RPBE": 3.65}, "in_rev-vdW-DF2": {"copies_by_their_bonds": {"C to 1 Hf; C to 2 Hf": 3}, "bonds_to_the_slab_Å": {"C–Hf": "2.27 to 2.58"}, "to_the_nearest_other_copy_Å": "3.54 to 3.89", "mean_bader_charge_e": -0.86, "work_function_eV": 3.83, "largest_move_of_a_slab_atom_Å": 0.25, "the_last_copy's_wavenumbers_cm-1": "136 192 297 300 410 588 589 1762 3242", "structure_Å": "C 2.73 7.68 1.92; C 1.62 7.33 2.42; H 1.00 7.17 3.30; C 7.54 7.84 1.93; C 7.90 6.74 2.45; H 8.08 6.13 3.32; C 5.63 3.30 1.93; C 5.27 4.38 2.46; H 5.05 5.07 3.26"}}, {"copies": 5, "per_nm²": 4.9, "each_further_copy_eV": {"rev-vdW-DF2": 3.33, "r²SCAN+rVV10": 3.49, "optB88-vdW": 3.13, "RPBE": 3.95, "range": "0.82 eV, 24% of their mean size (0.36 eV without RPBE)", "signs": "agree"}, "mean_of_all_copies_eV": {"rev-vdW-DF2": 3.23, "r²SCAN+rVV10": 3.36, "optB88-vdW": 3.02, "RPBE": 3.77}, "in_rev-vdW-DF2": {"copies_by_their_bonds": {"C to 1 Hf; C to 2 Hf": 5}, "bonds_to_the_slab_Å": {"C–Hf": "2.29 to 2.60"}, "to_the_nearest_other_copy_Å": "3.27 to 3.53", "mean_bader_charge_e": -0.75, "work_function_eV": 4.01, "largest_move_of_a_slab_atom_Å": 0.25, "the_last_copy's_wavenumbers_cm-1": "146 183 287 303 392 580 604 1820 3271", "structure_Å": "C 2.77 7.59 1.91; C 1.71 7.22 2.47; H 0.96 6.98 3.20; C 1.70 0.58 1.90; C 0.64 0.25 2.46; H -0.12 0.01 3.19; C 7.55 7.83 1.94; C 7.91 6.75 2.46; H 8.12 6.04 3.25; C 5.64 3.32 1.93; C 5.28 4.40 2.46; H 5.06 5.11 3.24; C 0.30 3.53 1.91; C 1.38 3.86 2.46; H 2.15 4.03 3.19"}}, {"copies": 6, "per_nm²": 5.8, "each_further_copy_eV": {"rev-vdW-DF2": 3.3, "r²SCAN+rVV10": 3.37, "optB88-vdW": 3.19, "RPBE": 4.03, "range": "0.84 eV, 24% of their mean size (0.18 eV without RPBE)", "signs": "agree"}, "mean_of_all_copies_eV": {"rev-vdW-DF2": 3.24, "r²SCAN+rVV10": 3.36, "optB88-vdW": 3.05, "RPBE": 3.81}, "in_rev-vdW-DF2": {"copies_by_their_bonds": {"C to 1 Hf; C to 2 Hf": 5, "C to 2 Hf; C to 4 Hf and 1 N": 1}, "bonds_to_the_slab_Å": {"C–Hf": "2.20 to 2.86", "C–N": "1.51"}, "to_the_nearest_other_copy_Å": "3.02 to 3.31", "mean_bader_charge_e": -0.77, "work_function_eV": 3.93, "largest_move_of_a_slab_atom_Å": 0.47, "the_last_copy_is_bonded": "C to 2 Hf; C to 4 Hf and 1 N", "the_last_copy's_wavenumbers_cm-1": "189 414 437 527 619 834 1076 1241 3045", "structure_Å": "C 2.53 7.44 1.97; C 1.46 7.10 2.50; H 0.65 6.88 3.18; C 1.59 0.56 1.95; C 0.53 0.20 2.50; H -0.24 -0.05 3.21; C 7.62 7.68 1.98; C 7.96 6.60 2.50; H 8.17 5.82 3.22; C 5.65 3.51 1.96; C 5.23 4.58 2.47; H 4.98 5.32 3.22; C 0.31 3.53 1.90; C 1.38 3.81 2.47; H 2.16 3.98 3.20; C 5.25 0.31 1.22; C 4.95 -0.87 1.93; H 5.08 -0.87 3.02"}}, {"copies": 7, "per_nm²": 6.8, "each_further_copy_eV": {"rev-vdW-DF2": 3.41, "r²SCAN+rVV10": 3.55, "optB88-vdW": 3.31, "RPBE": 4.16, "range": "0.85 eV, 24% of their mean size (0.24 eV without RPBE)", "signs": "agree"}, "mean_of_all_copies_eV": {"rev-vdW-DF2": 3.27, "r²SCAN+rVV10": 3.38, "optB88-vdW": 3.09, "RPBE": 3.86}, "in_rev-vdW-DF2": {"copies_by_their_bonds": {"C to 1 Hf; C to 2 Hf": 5, "C to 2 Hf; C to 4 Hf and 1 N": 2}, "bonds_to_the_slab_Å": {"C–Hf": "2.21 to 2.83", "C–N": "1.50"}, "to_the_nearest_other_copy_Å": "2.95 to 3.35", "mean_bader_charge_e": -0.76, "work_function_eV": 3.97, "largest_move_of_a_slab_atom_Å": 0.69, "the_last_copy_is_bonded": "C to 1 Hf; C to 2 Hf", "the_last_copy's_wavenumbers_cm-1": "143 202 265 319 407 613 667 1884 3300", "structure_Å": "C 8.00 0.71 1.24; C 8.21 1.92 1.94; H 8.13 1.91 3.04; C 0.51 3.66 1.97; C 1.60 3.94 2.51; H 2.42 4.10 3.18; C 4.81 -0.34 1.23; C 4.84 0.85 1.97; H 4.57 0.82 3.03; C 7.61 7.60 1.99; C 8.06 6.56 2.51; H 8.38 5.79 3.19; C 5.60 3.73 2.05; C 5.19 4.79 2.55; H 4.91 5.60 3.20; C 2.24 7.40 1.93; C 3.23 7.71 2.61; H 3.91 8.07 3.38; C 1.66 0.54 1.99; C 0.70 0.09 2.63; H -0.04 -0.25 3.34"}}, {"copies": 8, "per_nm²": 7.8, "each_further_copy_eV": {"rev-vdW-DF2": 3.9, "r²SCAN+rVV10": 4.22, "optB88-vdW": 3.43, "RPBE": 4.05, "range": "0.79 eV, 20% of their mean size (0.79 eV without RPBE)", "signs": "agree"}, "mean_of_all_copies_eV": {"rev-vdW-DF2": 3.35, "r²SCAN+rVV10": 3.49, "optB88-vdW": 3.13, "RPBE": 3.88}, "in_rev-vdW-DF2": {"copies_by_their_bonds": {"C to 1 Hf; C to 2 Hf": 6, "C to 1 Hf": 2}, "bonds_to_the_slab_Å": {"C–Hf": "2.23 to 2.55"}, "to_the_nearest_other_copy_Å": "2.66 to 3.39", "mean_bader_charge_e": -0.66, "work_function_eV": 3.67, "largest_move_of_a_slab_atom_Å": 0.58, "the_last_copy_is_bonded": "C to 1 Hf", "the_last_copy's_wavenumbers_cm-1": "82 110 206 239 346 631 654 1958 3338", "structure_Å": "C 7.54 7.77 2.08; C 7.83 6.84 2.84; H 8.00 6.23 3.71; C 2.48 2.71 2.08; C 2.77 1.77 2.84; H 2.94 1.16 3.71; C 8.65 4.46 1.97; C 9.03 3.40 2.48; H 9.35 2.56 3.09; C 3.59 9.53 1.97; C 3.97 8.46 2.48; H 4.28 7.63 3.09; C 6.59 0.53 1.97; C 6.23 1.60 2.49; H 5.94 2.46 3.09; C 1.53 5.60 1.97; C 1.17 6.67 2.49; H 0.88 7.52 3.09; C -0.03 -0.04 2.27; C -0.14 -0.10 3.49; H -0.26 -0.15 4.55; C 5.03 5.02 2.27; C 4.92 4.97 3.49; H 4.80 4.92 4.56"}}, {"copies": 9, "per_nm²": 8.8, "mean_of_all_copies_eV": {"rev-vdW-DF2": 3.48, "r²SCAN+rVV10": 3.64, "optB88-vdW": 3.29, "RPBE": 4.09}, "in_rev-vdW-DF2": {"copies_by_their_bonds": {"C to 1 Hf; C to 2 Hf": 7, "C to 1 Hf": 1, "C to 2 Hf; C to 4 Hf and 1 N": 1}, "bonds_to_the_slab_Å": {"C–Hf": "2.17 to 2.84", "C–N": "1.49"}, "to_the_nearest_other_copy_Å": "2.61 to 3.04", "mean_bader_charge_e": -0.65, "work_function_eV": 3.56, "largest_move_of_a_slab_atom_Å": 0.9, "the_last_copy_is_bonded": "C to 2 Hf; C to 4 Hf and 1 N", "the_last_copy's_wavenumbers_cm-1": "248 430 444 561 654 868 1065 1265 3046", "structure_Å": "C 6.33 5.39 2.06; C 5.27 4.98 2.56; H 4.40 4.65 3.10; C -0.24 6.75 2.07; C 0.80 7.20 2.56; H 1.69 7.60 3.03; C 8.76 4.33 2.14; C 9.22 3.40 2.81; H 9.62 2.63 3.44; C 4.62 1.57 2.12; C 5.63 1.93 2.75; H 6.45 2.22 3.38; C 1.33 0.29 2.10; C 2.19 0.36 2.99; H 2.82 0.41 3.85; C 2.41 2.99 2.01; C 2.05 4.03 2.58; H 1.70 4.88 3.14; C 3.99 8.02 2.31; C 3.98 7.85 3.53; H 4.01 7.69 4.59; C 7.43 7.75 2.14; C 6.92 8.69 2.77; H 6.46 9.45 3.37; C 7.77 1.17 1.14; C 8.76 0.48 1.86; H 8.70 0.42 2.95"}}, {"copies": 10, "per_nm²": 9.7, "mean_of_all_copies_eV": {"rev-vdW-DF2": 3.64, "r²SCAN+rVV10": 3.81, "optB88-vdW": 3.46, "RPBE": 4.27}, "in_rev-vdW-DF2": {"copies_by_their_bonds": {"C to 1 Hf; C to 2 Hf": 6, "C to 2 Hf": 2, "C to 2 Hf; C to 4 Hf and 1 N": 2}, "bonds_to_the_slab_Å": {"C–Hf": "2.14 to 2.86", "C–N": "1.49"}, "to_the_nearest_other_copy_Å": "2.58 to 2.68", "mean_bader_charge_e": -0.67, "work_function_eV": 3.29, "largest_move_of_a_slab_atom_Å": 0.91, "the_last_copy_is_bonded": "C to 1 Hf; C to 2 Hf", "the_last_copy's_wavenumbers_cm-1": "168 230 264 336 431 618 708 1913 3316", "structure_Å": "C 3.79 9.43 2.12; C 4.21 8.44 2.73; H 4.55 7.62 3.33; C 1.30 0.26 2.25; C 1.29 0.00 3.45; H 1.33 -0.27 4.49; C 7.37 7.79 2.12; C 6.96 8.78 2.73; H 6.62 9.60 3.34; C 8.77 4.32 2.16; C 9.18 3.38 2.84; H 9.56 2.62 3.50; C 4.74 1.70 2.14; C 5.75 2.06 2.75; H 6.58 2.38 3.35; C 7.73 1.16 1.12; C 8.81 0.63 1.83; H 8.77 0.59 2.93; C 9.88 6.82 2.25; C 9.83 7.03 3.46; H 9.74 7.24 4.51; C 3.43 5.93 1.12; C 2.36 6.47 1.84; H 2.40 6.51 2.93; C 6.42 5.40 2.14; C 5.41 5.03 2.76; H 4.58 4.71 3.36; C 2.39 2.76 2.16; C 1.97 3.71 2.83; H 1.60 4.48 3.49"}}, {"copies": 11, "per_nm²": 10.7, "mean_of_all_copies_eV": {"rev-vdW-DF2": 3.79, "r²SCAN+rVV10": 3.97, "optB88-vdW": 3.62, "RPBE": 4.43}, "in_rev-vdW-DF2": {"copies_by_their_bonds": {"C to 1 Hf; C to 2 Hf": 6, "C to 2 Hf; C to 4 Hf and 1 N": 2, "C to 2 Hf": 1, "C to 3 Hf; C to 4 Hf and 1 N": 1, "C to 1 Hf": 1}, "bonds_to_the_slab_Å": {"C–Hf": "2.15 to 2.86", "C–N": "1.47 to 1.51"}, "to_the_nearest_other_copy_Å": "2.33 to 2.69", "mean_bader_charge_e": -0.65, "work_function_eV": 3.62, "largest_move_of_a_slab_atom_Å": 0.97, "the_last_copy_is_bonded": "C to 2 Hf; C to 4 Hf and 1 N", "the_last_copy's_wavenumbers_cm-1": "334 425 451 568 639 931 1102 1285 3113", "structure_Å": "C 8.82 4.48 2.00; C 9.19 3.50 2.65; H 9.46 2.70 3.32; C 5.08 1.83 2.16; C 4.40 1.50 3.14; H 3.91 1.32 4.08; C 6.08 8.49 2.38; C 6.11 8.33 3.59; H 6.09 8.15 4.65; C 8.24 1.40 1.15; C 7.35 0.70 1.92; H 7.28 0.83 3.00; C 9.23 8.46 1.22; C 8.62 7.43 1.96; H 8.57 7.50 3.04; C 2.32 2.84 2.13; C 1.97 3.82 2.79; H 1.66 4.66 3.38; C 3.31 9.60 2.22; C 3.26 8.57 2.91; H 3.12 7.97 3.80; C 0.92 6.88 2.91; C 0.86 6.77 4.13; H 0.76 6.68 5.20; C 1.25 0.56 2.17; C 0.29 0.17 2.85; H -0.42 -0.24 3.54; C 6.53 5.31 2.04; C 5.73 4.72 2.78; H 5.09 4.22 3.48; C 2.96 5.72 1.17; C 3.78 6.50 1.99; H 3.89 6.22 3.03"}}, {"copies": 12, "per_nm²": 11.7, "mean_of_all_copies_eV": {"rev-vdW-DF2": 3.93, "r²SCAN+rVV10": 4.12, "optB88-vdW": 3.77, "RPBE": 4.58}, "in_rev-vdW-DF2": {"copies_by_their_bonds": {"C to 3 Hf; C to 4 Hf and 1 N": 4, "C to 1 Hf; C to 2 Hf": 4, "C to 1 Hf": 3, "C to 2 Hf": 1}, "bonds_to_the_slab_Å": {"C–Hf": "2.15 to 2.86", "C–N": "1.48 to 1.51"}, "to_the_nearest_other_copy_Å": "2.47 to 2.74", "mean_bader_charge_e": -0.64, "work_function_eV": 3.77, "largest_move_of_a_slab_atom_Å": 1.0, "the_last_copy_is_bonded": "C to 3 Hf; C to 4 Hf and 1 N", "the_last_copy's_wavenumbers_cm-1": "298 436 526 556 644 904 1063 1323 3107", "structure_Å": "C 9.17 8.39 1.25; C 8.45 7.45 1.97; H 8.39 7.55 3.06; C 7.58 2.42 2.06; C 8.55 2.55 2.80; H 9.33 2.55 3.55; C 6.65 5.39 2.15; C 6.16 4.92 3.17; H 5.70 4.62 4.09; C 3.54 4.60 2.13; C 2.58 4.45 2.88; H 1.80 4.43 3.62; C 1.11 6.98 3.02; C 1.19 7.04 4.25; H 1.28 7.12 5.31; C 10.13 0.10 3.04; C 10.11 0.06 4.27; H 10.06 -0.01 5.34; C 2.02 8.80 1.22; C 2.70 9.76 1.95; H 2.72 9.69 3.03; C 6.74 9.49 2.38; C 6.77 9.57 3.60; H 6.79 9.65 4.67; C 4.49 6.88 2.02; C 4.36 7.75 2.88; H 4.26 8.41 3.71; C 4.55 1.63 2.04; C 5.27 2.00 2.96; H 5.83 2.23 3.85; C 10.42 4.83 1.20; C 9.27 5.06 1.93; H 9.29 5.04 3.02; C 0.75 2.25 1.20; C 1.91 2.01 1.92; H 1.90 2.02 3.01"}}], "denser_layers": "With 13 copies PET-MAD's relaxations left no such layer: two copies came within bonding distance (32 starts). DFT didn't try that count. So the last row is where the search ended, and a real layer may saturate before or after it.", "lower_structures": ["In rev-vdW-DF2, with 12 in the cell, a start in which two copies came within bonding distance ended 2.13 eV a cell lower, so that layer is at best metastable."], "whether_the_methods_agree_on_further_copies": {"margin_eV": 0.05, "on_each_member's_sign": {"agree": 6, "disagree": 0}, "on_each_pair's_order": {"agree": 11, "disagree": 2, "too_close_to_tell": 2}}, "doubts": ["Some of these results are doubtful; see the notes after them."], "notes_on_the_results": {"doubts": ["With 6, 9, 11, 12 in the cell, the vibrating copy is bonded to a light atom of the slab, which is held still. By the reduced mass that can put the bond's stretch a quarter or more too low.", "With 9, 10, 11, 12 in the cell, atoms of the slab move by up to 1.0 Å, which the listed structures don't show. So those energies include a lifting of atoms or a rebuilding of the face, which wasn't searched for itself. They can lie several eV a cell above the lowest, so no further copy's energy is listed between such a row and the next."]}, "run_times": ["a search for a fragment's layers with the learned potential PET-MAD (122 atoms): 5,447 s on 16 vCPUs (AMD EPYC).", "anneals by molecular dynamics, and relaxations with a learned potential, and not DFT, 10 runs (83 to 116 atoms): 106 to 183 s each on one shared H100.", "relaxations with a learned potential, and not DFT, 10 runs (83 to 116 atoms): 1 to 3 s each on one shared H100.", "rev-vdW-DF2 relaxation of a slab in our DFT code, 41 runs (80 to 116 atoms): 41 to 1,067 s each on 16 vCPUs (AMD EPYC, Intel Xeon).", "rev-vdW-DF2 single point on a slab in our DFT code, with a search for lower electronic states, 12 runs (80 to 116 atoms): 50 to 2,182 s each on 16 vCPUs (AMD EPYC, Intel Xeon).", "r²SCAN+rVV10 single point on a slab in our DFT code, with a search for lower electronic states, 11 runs (80 to 116 atoms): 185 to 601 s each on 16 vCPUs (AMD EPYC, Intel Xeon).", "optB88-vdW single point on a slab in our DFT code, with a search for lower electronic states, 11 runs (80 to 116 atoms): 68 to 240 s each on 16 vCPUs (AMD EPYC, Intel Xeon).", "RPBE single point on a slab in our DFT code, with a search for lower electronic states, 11 runs (80 to 116 atoms): 60 to 155 s each on 16 vCPUs (AMD EPYC, Intel Xeon).", "rev-vdW-DF2 force constants of an adsorbate by finite differences in our DFT code, 10 runs (83 to 116 atoms): 356 to 1,391 s each on 16 vCPUs (AMD EPYC, Intel Xeon)."]}